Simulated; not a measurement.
{"formula": "TiCu3Zn9", "space_group": "C2/m", "property": "relaxed structure and formation energy", "method": {"name": "r²SCAN", "program": "dft", "known_error": "On alloys and other crystals with few anions or none in our tests, it missed measured formation enthalpies by 0.05 eV per atom and volumes by 1.5% on average. Its competing phases and elements may have used any of our builds. Put on one zero, their energies agreed within 0.13 meV per atom in nine of ten, but about one magnetic run in fifty ended in another state."}, "notes": ["A learned potential took the relaxation's first steps, and DFT finished it. No distortion of lower symmetry was looked for, except any that an order of spins or orbitals brings, so the crystal may be unstable against one.", "The hull is built from a list of measured and predicted phases of these elements, in the same method. Most of those were relaxed by a learned potential and then loosely by DFT, which in a few left the potential's cell as it was.", "In our tests the cohesive energies of 22 transition metals missed by 0.4 eV per atom on average, and a compound carries its elements' errors in proportion.", "The states at the Fermi level are averaged over about 0.1 eV.", "A label such as Cu1 counts that element's sites, in the structure's order.", "The formation energy is relative to ω-Ti (lower in r²SCAN than its usual form), fcc Cu and hcp Zn.", "Our list of phases has no other structure of this formula, so none was compared."], "caution": "Some of these results are doubtful; see the notes after them.", "values": {"formation_energy_eV_per_atom": -0.117, "energy_above_hull_meV_per_atom": 33, "cohesive_energy_eV_per_atom": 2.4, "band_gap_eV": 0.0, "states_at_fermi_level_per_eV_per_atom": 0.35, "unenhanced_sommerfeld_coefficient_mJ_per_K2_per_mol_of_atoms": 0.82, "density_g_per_cm3": 7.72, "volume_Å3_per_atom": 13.68, "magnetic_order": "antiferromagnetic", "kind_of_order_is_decided_in_this_method": true, "net_moment_μB_per_formula_unit": 0.0, "dimensions_of_bonding": 3, "is_polar": false, "nearest_neighbours_Å": {"Cu–Cu": 2.45, "Cu–Zn": 2.45, "Ti–Zn": 2.93}, "neighbours": {"Ti": "14 Zn at 2.93 to 3.26 Å and 6 Cu at 3.25 Å", "Cu1": "10 Zn (2 at 2.45, 4 at 2.49 and 4 at 2.60 Å) and 2 Ti at 3.25 Å [icosahedron]", "Cu2": "2 Cu at 2.45 Å, 8 Zn at 2.46 to 2.57 Å and 2 Ti at 3.25 Å [icosahedron]", "Zn1": "2 Cu at 2.45 Å, 8 Zn (4 at 2.50 and 4 at 2.62 Å) and 2 Ti at 3.26 Å [icosahedron]", "Zn2": "3 Cu (1 at 2.46, 1 at 2.47 and 1 at 2.49 Å), 7 Zn at 2.50 to 2.84 Å and 2 Ti at 3.02 and 3.05 Å [distorted icosahedron]", "Zn3": "3 Cu (1 at 2.55, 1 at 2.57 and 1 at 2.60 Å), 10 Zn at 2.62 to 3.16 Å and 1 Ti at 2.93 Å"}, "lowest_mixture_of_other_formulas": [{"formula": "Cu17Zn35", "space_group": "P1", "share_of_atoms": 0.678, "formation_energy_eV_per_atom": -0.115, "structure_is_from": "the Materials Project"}, {"formula": "TiZn2", "space_group": "P6_3/mmc", "share_of_atoms": 0.217, "formation_energy_eV_per_atom": -0.29, "structure_is_from": "the Materials Project"}, {"formula": "TiCu2Zn20", "space_group": "Fd-3m", "share_of_atoms": 0.105, "formation_energy_eV_per_atom": -0.091, "structure_is_by_analogy": true}], "energy_above_that_mixture_meV_per_atom": 33}, "structure": {"cell": {"a": 4.892, "b": 12.052, "c": 6.509, "beta": 112.03}, "sites": [["Ti", "2a", 0, 0, 0], ["Cu", "2c", 0, 0, 0.5], ["Cu", "4e", 0.25, 0.25, 0], ["Zn", "2d", 0, 0.5, 0.5], ["Zn", "8j", 0.1079, 0.3935, 0.2095], ["Zn", "8j", 0.1639, 0.1736, 0.3398]], "relaxed_in": "r²SCAN", "before_relaxation": {"source": "a calculated one from the Alexandria database", "space_group": "C2/m", "cell": {"a": 4.883, "b": 12.303, "c": 6.642, "beta": 111.45}, "sites": [["Ti", "2a", 0, 0, 0], ["Cu", "2c", 0, 0, 0.5], ["Cu", "4e", 0.25, 0.25, 0], ["Zn", "2d", 0, 0.5, 0.5], ["Zn", "8j", 0.1079, 0.3942, 0.2076], ["Zn", "8j", 0.1653, 0.174, 0.3394]]}}, "notes_on_the_results": {"notes": ["Only some starts reach its moments, and DFT often gives such a metal moments that the real one lacks, so this one's may not be real."]}, "run_times": {"relaxation_and_ground_state": ["The learned potential PET-MAD, first guess at the structure, which DFT may not use (13 atoms): 13 s on 4 vCPUs (AMD EPYC).", "r²SCAN single point, 3 runs (13 atoms): from 17 s (192 k-points, light settings) to 26 s (48 k-points, spin-polarised) on 4 vCPUs (AMD EPYC), summing to 62 s.", "r²SCAN single point, 13 runs: from 13 s (13 atoms, 192 k-points, spin-polarised, light settings) to 2.8 min (26 atoms, 280 k-points, spin-polarised) on 16 vCPUs, summing to 8.6 min.", "r²SCAN relaxation, 7 runs: from 24 s (13 atoms, 560 k-points, 4 steps) to 3.8 min (26 atoms, 280 k-points, spin-polarised, 5 steps) on 16 vCPUs, summing to 7.4 min.", "r²SCAN single point with band energies (26 atoms, 280 k-points, bands at 370 k-points, spin-polarised): 4.0 min on 16 vCPUs (AMD EPYC).", "Together these used 5.4 vCPU-hours."]}}